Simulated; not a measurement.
{"formula": "MnInAlTe4", "space_group": "I-4", "property": "band gap and magnetic moments under pressure", "method": {"name": "r²SCAN+rVV10, from cells of slightly less and more volume with the shape and atoms relaxed, at 0 K", "program": "dft", "known_error": "In our tests of r²SCAN on nine mostly stiff crystals without moments, the gap's dE/d ln V was on average 1.0 eV from the measured one and its dE/dP 7 meV per GPa, though a soft crystal's error per GPa can be many times that, and those tests say nothing of a magnet's slopes."}, "notes": ["The slopes leave out spin–orbit coupling, which can change them.", "The remaining notes are on the crystal's structure and ground state.", "Without a U, the gap in r²SCAN+rVV10 of a compound with moments on an open d shell can be several times too narrow.", "With spin–orbit coupling a gap in r²SCAN+rVV10 is usually too narrow, so it needn't be nearer the real one than the gap without.", "r²SCAN+rVV10 can choose the wrong magnetic order, or give one to a crystal that really has none."], "caution": "Some of these results are doubtful; see the notes after them.", "structure": {"cell": {"a": 6.228, "c": 11.97}, "sites": [["Mn", "2a", 0, 0, 0], ["In", "2b", 0, 0, 0.5], ["Al", "2c", 0, 0.5, 0.25], ["Te", "8g", 0.2363, 0.2533, 0.8603]], "relaxed_in": "r²SCAN+rVV10", "starting_structure": "a calculated one, made by putting other elements into a structure from the Materials Project or the Crystallography Open Database and relaxing it with the learned potential PET-OMat"}, "values": {"gap_slope_with_pressure_meV_per_GPa": -73.8, "gap_slope_with_log_volume_eV": 2.19, "least_direct_gap_slope_with_log_volume_eV": null, "log_moment_slope_with_log_volume": 0.06, "hydrostatic_bulk_modulus_GPa": 29.7}, "ground_state": {"method": "r²SCAN+rVV10", "program": "dft", "energy_above_hull_meV_per_atom": 0, "band_gap_eV": 1.4, "band_gap_with_spin_orbit_eV": 1.24, "magnetic_order": "antiferromagnetic"}, "notes_on_the_results": {"notes": ["With 2% less and more volume (steps of 0.02 in ln V), and the shape and atoms relaxed, in the same magnetic order, the pressure changes by +0.62 and −0.56 GPa, which is a bulk modulus of 29.7 GPa. Each 1% of volume changes a by 0.41% and c by 0.19%.", "The r²SCAN+rVV10 gap changes by −45 meV when squeezed and by +42 meV when stretched, so dE/d ln V is 2.19 eV and dE/dP is −73.8 meV per GPa.", "The least direct gap changes by −7 meV when squeezed and by −2 meV when stretched. Those make no single slope. The squeezed side alone gives a dE/d ln V of 0.36 eV and the stretched side −0.08, and neither counts as a result.", "The integral of the spin density's size, which is 0.71 μB per atom, changes by −0.13% when squeezed and by +0.12% when stretched, so d ln m/d ln V is 0.06."]}, "run_times": {"this_property": ["r²SCAN+rVV10 relaxation in a fixed cell, 9 runs (14 atoms, 90 k-points, spin-polarised): from 35 s (1 step) to 90 s (4 steps) on 16 vCPUs (AMD EPYC), summing to 10 min.", "r²SCAN+rVV10 single point with band energies, 3 runs (14 atoms, 90 k-points, bands at 77 k-points, spin-polarised): 55 to 78 s each on 16 vCPUs (AMD EPYC), summing to 3.2 min.", "Together these used 3.6 vCPU-hours."]}}